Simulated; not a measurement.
{"formula": "W5Mo6Cr", "space_group": "Immm", "property": "orbital make-up of the electronic states", "method": {"name": "r²SCAN, with Löwdin's projections of the states", "program": "our DFT code", "known_error": "In our tests on 61 crystals, our DFT code and VASP agreed within 0.05 eV on a centre and 1 point on a share nine times in ten, but another choice of orbitals often changes a share by 10 to 60% of itself, and typically moves a centre by 0.1 eV, or by 0.3 for an early metal's d and 0.7 for a metal's p."}, "notes": ["Our DFT code projects the states on free atoms' orbitals, made orthogonal by Löwdin's method, and our own script averages over energy, so counts and shares are approximate.", "A shell's centre is the mean energy of the middle 80% of its filled states, over all its element's atoms, and its marks are the means around their 10% and 90% points. Its count includes its share of the bonds, so a formally empty shell has one too.", "Energies are from the Fermi level, and states are counted down to −17 eV. A shell may have gaps between its marks, so its centre is a mean and needn't be a level. Weight in a distant band can pull a mark far out, and the centre too.", "Densities of states are of both spins, and are converged to about 5%, except beside narrow peaks and in dips. Those at the Fermi level are averaged over about 0.1 eV, so beside a steep edge they take in its tail.", "The rest of the states lies in shells that aren't named, such as most elements' outer s, or in no orbital, as between the atoms. Most metals' empty p shells aren't projected on, so their neighbours' counts and shares take in part of that weight.", "These states are calculated without spin–orbit coupling, which would split W 5d.", "The remaining notes are on the crystal's structure and ground state.", "r²SCAN puts the magnetic metals Cr, Fe and Co too low in energy beside many of their compounds, so one that has been made can seem unstable, most of all where that element is among its competing phases.", "r²SCAN can give a metal moments that are too large, or that the real one lacks, and can choose the wrong order."], "structure": {"cell": {"a": 4.441, "b": 6.277, "c": 13.324}, "sites": [["W", "2a", 0, 0, 0], ["W", "4i", 0, 0, 0.3347], ["W", "4j", 0.5, 0, 0.1665], ["Mo", "4h", 0, 0.2473, 0.5], ["Mo", "8l", 0, 0.2514, 0.1656], ["Cr", "2d", 0.5, 0, 0.5]], "relaxed_in": "r²SCAN", "starting_structure": "a calculated one from the Alexandria database"}, "values": {"filled_shells": {"W 5d": {"electrons_per_atom": 4.8, "centre_eV": -3.1, "lower_mark_eV": -5.1, "upper_mark_eV": -1.3}, "Mo 4d": {"electrons_per_atom": 5.2, "centre_eV": -3.03, "lower_mark_eV": -5.1, "upper_mark_eV": -1.1}, "Cr 3d": {"electrons_per_atom": 5.0, "centre_eV": -2.23, "lower_mark_eV": -4.2, "upper_mark_eV": -0.8}}, "states_at_the_fermi_level_per_eV_per_atom": 0.53, "mean_states_per_eV_per_atom_in_ranges_from_the_fermi_level": {"−1.5 to 0 eV": 0.59, "−0.3 to 0 eV": 0.44, "0 to 0.3 eV": 0.56, "0 to 1.5 eV": 0.88}, "shares_at_the_fermi_level_percent": {"Mo 4d": 49, "W 5d": 27, "Cr 3d": 10, "the rest": 14}, "states_at_the_fermi_level_per_eV_per_atom_of_its_element": {"W 5d": 0.34, "Mo 4d": 0.52, "Cr 3d": 0.66}}, "ground_state": {"method": "r²SCAN", "program": "our DFT code", "energy_above_hull_meV_per_atom": 54, "magnetic_order": "ferromagnetic"}, "notes_on_the_results": {"notes": ["Within 1.5 eV of the Fermi level the density of states, per eV and atom and averaged over about 0.1 eV, is highest (1.20) at the lower end of that range. Within 1.5 eV of the Fermi level it is lowest (0.41) at −0.20 eV."]}, "run_times": {"this_property": ["Our DFT code, r²SCAN single point with density of states (12 atoms, 9×9×9 k-mesh, 16×16×16 k-mesh for the density of states, spin-polarised): 4.2 min on 16 vCPUs (AMD EPYC)."]}}